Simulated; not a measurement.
{"formula": "AgSbTeO6", "space_group": "P-31c", "property": "relaxed structure and formation energy", "method": {"name": "r²SCAN", "program": "our DFT code", "known_error": "On oxides and halides in our tests, it missed measured formation enthalpies by 0.07 eV per atom and volumes by 1% on average. Its competing phases and elements may have used any of our builds. Put on one zero, their energies agreed within 0.13 meV per atom in nine of ten, but about one magnetic run in fifty ended in another state."}, "notes": ["A learned potential took the relaxation's first steps, and DFT finished it. No distortion of lower symmetry was looked for, except any that an order of spins or orbitals brings, so the crystal may be unstable against one.", "The values with spin–orbit coupling rest on a further run, with no atom moved. All the others leave it out. In our tests on six compounds, our DFT code and VASP differed by 0.01 eV per atom on average in the coupling's effect on the formation energy.", "The hull is built from a list of measured and predicted phases of these elements, in the same method. Most of those were relaxed by a learned potential and then loosely by DFT, which in a few left the potential's cell as it was.", "In our tests the cohesive energies of 22 transition metals missed by 0.4 eV per atom on average, and a compound carries its elements' errors in proportion.", "The formation energy is relative to fcc Ag, rhombohedral Sb, trigonal Te and O₂ molecules.", "Our list of phases has no other structure of this formula, so none was compared.", "r²SCAN puts Cu's and Ag's filled d levels too high, so such a compound's gap is typically 0.8 to 1.5 eV too narrow, and can close."], "caution": "Some of these results are doubtful; see the notes after them.", "structure": {"cell": {"a": 5.25, "c": 10.4}, "sites": [["Ag", "2b", 0, 0, 0], ["Sb", "2c", "1/3", "2/3", 0.25], ["Te", "2d", "2/3", "1/3", 0.25], ["O", "12i", 0.0082, 0.3812, 0.6455]], "relaxed_in": "r²SCAN", "before_relaxation": {"source": "a calculated one from the Alexandria database", "space_group": "P-31c", "cell": {"a": 5.316, "c": 10.615}, "sites": [["Ag", "2b", 0, 0, 0], ["Sb", "2c", "1/3", "2/3", 0.25], ["Te", "2d", "2/3", "1/3", 0.25], ["O", "12i", 0.0079, 0.3808, 0.6456]]}}, "values": {"formation_energy_eV_per_atom": -1.076, "energy_above_hull_meV_per_atom": 0, "cohesive_energy_eV_per_atom": 3.82, "band_gap_eV": 0.7, "gap_is_direct": true, "least_direct_gap_eV": 0.7, "density_g_per_cm3": 6.06, "volume_Å3_per_atom": 13.79, "magnetic_order": "none", "formation_energy_with_spin_orbit_eV_per_atom": -1.063, "band_gap_with_spin_orbit_eV": 0.66, "least_direct_gap_with_spin_orbit_eV": 0.66, "dimensions_of_bonding": 3, "is_polar": false, "nearest_neighbours_Å": {"Te–O": 1.95, "Sb–O": 2.0, "Ag–O": 2.49}, "neighbours": {"Ag": "6 O at 2.49 Å [AgO₆ octahedron, angles 87 to 93°]", "Sb": "6 O at 2.00 Å [SbO₆ octahedron, angles 78 to 96°]", "Te": "6 O at 1.95 Å [TeO₆ octahedron, angles 81 to 96°]", "O": "1 Te at 1.95 Å, 1 Sb at 2.00 Å (Te–O–Sb 100°) and 1 Ag at 2.49 Å"}, "shortest_distances_of_other_pairs_Å": {"Ag–Sb": 3.99}, "lowest_mixture_of_other_formulas": [{"formula": "AgSbO3", "space_group": "Fd-3m", "share_of_atoms": 0.556, "formation_energy_eV_per_atom": -1.151, "structure_is_from": "the Materials Project"}, {"formula": "TeO3", "space_group": "R-3c", "share_of_atoms": 0.444, "formation_energy_eV_per_atom": -0.932, "structure_is_from": "the Materials Project"}], "energy_above_that_mixture_meV_per_atom": -23}, "notes_on_the_results": {"notes": ["With a gap as narrow as this crystal's, r²SCAN can put the wrong valley lowest, as it does in Ge.", "Through its 6 O, Ag shares corners with 6 Sb and 6 Te. Through its 6 O, Sb shares edges with 3 Te, and corners with 6 Ag. Through its 6 O, Te shares edges with 3 Sb, and corners with 6 Ag.", "The relaxed crystal is itself among the listed phases, one from Alexandria.", "No moments survive from a start with parallel spins.", "The band gap is direct, at Γ."]}, "run_times": {"relaxation_and_ground_state": ["The learned potential PET-MAD, first guess at the structure, which DFT may not use (18 atoms): 9 s on 4 vCPUs (AMD EPYC).", "Our DFT code, r²SCAN single point, 4 runs (18 atoms): from 9 s (75 k-points) to 23 s (192 k-points) on 4 vCPUs, summing to 63 s.", "Our DFT code, r²SCAN relaxation (18 atoms, 75 k-points, 6 steps): 20 s on 4 vCPUs (Intel Xeon Platinum 8259CL).", "Our DFT code, r²SCAN single point with band energies, 2 runs (18 atoms, 108 k-points): 12 s (bands at 39 k-points) and 19 s (bands at 69 k-points) on 4 vCPUs.", "Our DFT code, r²SCAN+SOC single point with band energies (18 atoms, 75 k-points, bands at 10 k-points): 25 s on 4 vCPUs (AMD EPYC 9R45).", "Together these used 9.9 vCPU-minutes."]}}